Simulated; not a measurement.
{"step": "HMe-amd* → Me-amd* + H*", "abbreviations": {"HMe-amd": "N,N'-dimethylacetamidine, C4H10N2", "Me-amd": "N,N'-dimethylacetamidinate, C4H9N2"}, "face": "θ-CuAl₂(001)", "about": "Part of a network of reactions for the thermal atomic layer deposition of CuAl2 on itself. The slab was cut from the crystal at rev-vdW-DF2's lattice (a = 6.044, c = 4.870 Å), and is 7.1 Å thick, with its lowest 55% of atoms held and Al outermost. In rev-vdW-DF2 it had the lowest surface energy of 29 endings of 9 low-index faces that aren't polar, each in its smallest cell, at chemical potentials midway between those of the film's equilibria with its two neighbouring solids. In rev-vdW-DF2's tests of this slab with Cl, CO and an adatom, a finer k-mesh than the energies' moved an energy of adsorption by up to 0.07 eV (5.8%), a wider cell (where the site was the same) by 0.02 eV (1.8%), and more held layers by 0.10 eV (8.0%), where the percentages are of those energies' mean size. The film is taken to be this form of the crystal, though it may grow in another, or be amorphous.", "method": "Plane-wave PAW DFT in our DFT code. rev-vdW-DF2 made the structures and vibrations, from starts that learned potentials proposed, and r²SCAN+rVV10, optB88-vdW and RPBE are single points on those structures. optB88-vdW is close kin to rev-vdW-DF2, so their agreement shows little, and RPBE has no dispersion, so it binds large fragments too weakly. A star marks what is adsorbed. Each fragment is alone in its cell on a clean face, where a film that grows is crowded and rough. Energies are electronic, with no zero-point energy unless they say so. The slab is Al64Cu24, with its lowest 48 atoms held, in a cell of 1.46 nm² by 25 Å, with a dipole correction. Its k-mesh is 3×3 for structures and 3×3 for energies, which are extrapolated from a Gaussian smearing of 0.2 eV. Each energy had a search for lower electronic states. rev-vdW-DF2's also tested for a magnet, and the other methods have spin only where it found one. Wavenumbers are with the slab held still, so by the reduced mass the stretch of a bond to one of its atoms is too low, by up to about half where that atom is much the lighter. Reactants and products are each at their lowest found, and apart, from runs that aren't among those timed here. Free molecules and solids were relaxed in rev-vdW-DF2 too, in cells and meshes of their own, and each method has one cutoff for them and the slab. Atoms count as bonded within 1.22 times the sum of their covalent radii plus 0.1 Å, and hollows of different stacking aren't told apart.", "search": "The learned potential PET-MAD began 18 scans and 40 guesses with the bonds half made, and refined the lowest, which it also tried at 24 other places. Another learned potential climbed from 32 copies of the lowest tops. DFT tried 3 of the lowest paths, and a lower one may exist. Moves between sites and conformers are taken to be faster than the step. One calculator jumped between all these structures, which is the likely cause of any warning on its trajectory's energy.", "known_errors": ["Against 15 barriers of small molecules on Ru, Rh, Ir and NiAl, derived from measurements (three are those of functionals that match molecular beams, one of them RPBE), the mean absolute error was 0.41 eV (46% of the mean size) in rev-vdW-DF2, 0.50 (55%) in r²SCAN+rVV10, 0.35 (39%) in optB88-vdW and 0.16 (18%) in RPBE. On average rev-vdW-DF2 put the 7 from the gas 0.56 eV (77%) too low, the 5 splittings on the surface 0.29 eV (31%) too low and the 3 recombinations 0.28 eV (22%) too high. In rev-vdW-DF2, 29 differences between them of over 0.2 eV (0.87 on average) were 58% off, and 86% had the right sign. So rev-vdW-DF2 missed our pass mark (0.2 eV and 25%, with differences under 50% off and 85% right in sign). RPBE met it. Trends between faces are barely tested. No measured case had a halogen, a precursor or a large ligand, or was on Mo or a silicide.", "A random 162 steps were searched again on PET-MAD alone, about three times as hard and from another seed. In rev-vdW-DF2 its top was over 0.1 eV lower (about 14% of a typical barrier) in 24, and that much higher in 11. Only 10 of the lower ones were converged saddles that lead to the products, and those were at most 0.5 eV lower.", "As a test of the program alone, VASP made r²SCAN+rVV10 single points on the same structures for 1099 steps of smaller fragments without spin. Its barriers differed from our DFT code's by a mean 0.004 eV (0.6% of their mean size), and by at most 0.03."], "outcome": "The top is a saddle that was converged on DFT's forces, with a negative curvature along its mode. DFT relaxations from its two sides gave the structures before and after it. Those could stop at 0.05 eV/Å, so either may be a shelf and no true minimum.", "top_above_the_reactants_eV": {"rev-vdW-DF2": 1.0, "r²SCAN+rVV10": 1.09, "optB88-vdW": 1.07, "RPBE": 0.77, "range": "0.32 eV, 33% of their mean size (0.09 eV without RPBE)"}, "top_above_the_free_molecule_eV": {"rev-vdW-DF2": -1.12, "r²SCAN+rVV10": -1.23, "optB88-vdW": -1.17, "RPBE": -0.01, "range": "1.22 eV, 138% of their mean size (0.11 eV without RPBE)", "signs": "too near zero to tell"}, "reaction_energy_eV": {"rev-vdW-DF2": -0.14, "r²SCAN+rVV10": 0.0, "optB88-vdW": -0.2, "RPBE": -0.5, "range": "0.50 eV, 238% of their mean size (0.20 eV without RPBE)", "signs": "too near zero to tell"}, "rates": {"about": "By transition-state theory, at kT/h over the highest in free energy of the top and the two sides, with no tunnelling, diffusion or count of equivalent paths. Where two fragments meet, a constant is per site, and is to be multiplied by both coverages. The adsorbate's atoms vibrate harmonically on a rigid slab, with imaginary modes and those under 50 cm⁻¹ raised to that, which understates the entropy of what is loosely bound.", "°C": [200, 300, 400], "forward": {"rev-vdW-DF2_zero_point_change_to_the_top_eV": -0.18, "rev-vdW-DF2_prefactor_over_the_top_at_300_°C_per_s": "5.7e+13", "log10_rate_constant_per_s": {"rev-vdW-DF2": [4.9, 6.5, 7.7], "r²SCAN+rVV10": [3.9, 5.7, 7.0], "optB88-vdW": [4.1, 5.9, 7.1], "RPBE": [7.4, 8.6, 9.4], "range": [3.5, 2.9, 2.4], "range_without_RPBE": [1.0, 0.8, 0.7]}}, "backward": {"rev-vdW-DF2_zero_point_change_to_the_top_eV": -0.04, "rev-vdW-DF2_prefactor_over_the_top_at_300_°C_per_s": "2.7e+12", "log10_rate_constant_per_s": {"rev-vdW-DF2": [0.7, 2.8, 4.2], "r²SCAN+rVV10": [1.2, 3.1, 4.5], "optB88-vdW": [-0.8, 1.5, 3.2], "RPBE": [-0.7, 1.6, 3.2], "range": [2.0, 1.6, 1.3], "range_without_RPBE": [2.0, 1.6, 1.3]}}, "from_the_gas": {"about": "Of an ideal gas that is trapped at every collision, and then either leaves or takes this step, on 15 sites a nm².", "collisions_per_site_and_s_at_10_Pa": [8700.0, 7900.0, 7300.0], "log10_chance_per_collision": {"rev-vdW-DF2": [0.0, 0.0, 0.0], "r²SCAN+rVV10": [0.0, 0.0, 0.0], "optB88-vdW": [0.0, 0.0, 0.0], "RPBE": [-5.0, -5.1, -5.2], "range": [5.0, 5.1, 5.2], "range_without_RPBE": [0.0, 0.0, 0.0]}}}, "in_rev-vdW-DF2": {"apart": {"HMe-amd*": "N to 2 Al; C to 1 Al; N to 1 Al", "Me-amd*": "N to 1 Al (×2)", "H*": "H to 1 Al"}, "along_the_path": {"before": {"eV_against_the_top_on_the_structures_mesh": -0.24, "parting_N11–H12_Å": 1.03, "bonded": "N to 1 Al"}, "top": {"eV_against_the_top_on_the_structures_mesh": 0.0, "parting_N11–H12_Å": 1.33, "bonded": "N to 1 Al (×2); H to 1 Al"}, "after": {"eV_against_the_top_on_the_structures_mesh": -1.07, "parting_N11–H12_Å": 2.72, "bonded": "N to 1 Al (×2); H to 2 Al"}}, "at_the_top": {"bonds_to_the_slab_Å": {"N5–Al(s)": [1.97], "N11–Al(s)": [2.11], "H12–Al(s)": [1.9]}, "own_bonds_Å": {"C1–N5": 1.47, "N5–C6": 1.33, "C6–C7": 1.5, "C6–N11": 1.38, "N11–H12": 1.33, "N11–C13": 1.48}, "bader_charge_e": -0.98, "bader_charges_e": {"C1": 0.31, "N5": -1.35, "C6": 0.95, "C7": 0.02, "N11": -1.22, "C13": 0.29}, "work_function_eV": {"clean": 4.06, "with_it": 3.12}, "largest_move_of_a_slab_atom_Å": 0.27, "wavenumbers_cm-1": "1127i 57 85 98 136 183 197 205 220 229 247 338 356 400 509 551 598 792 871 941 986 1018 1072 1083 1107 1122 1137 1173 1329 1356 1378 1404 1411 1429 1433 1439 1444 1453 1501 2912 2919 2928 2979 2996 2997 3011 3014 3057", "structure_Å": "C1 0.00 0.00 2.91; H2 -0.47 -0.80 2.32; H3 -0.56 0.10 3.85; H4 1.04 -0.31 3.12; N5 -0.04 1.24 2.12; C6 0.14 2.38 2.77; C7 0.49 2.43 4.23; H8 1.17 1.61 4.48; H9 0.97 3.37 4.49; H10 -0.41 2.31 4.86; N11 -0.14 3.55 2.08; H12 -1.25 3.23 1.42; C13 -0.39 4.76 2.89; H14 0.56 5.23 3.19; H15 -0.94 5.47 2.26; H16 -1.00 4.54 3.78; Al(s) -0.41 1.15 0.19; Al(s) 0.64 4.11 0.21; Al(s) -2.47 3.07 -0.02"}}, "notes": ["No barrier was sought between the gas and its adsorbed state."], "run_times": ["a search for a fragment's poses with the learned potential PET-MAD (104 atoms): 974 s on 16 vCPUs (AMD EPYC).", "a search for a step's saddles with the learned potential PET-MAD (104 atoms): 1,531 s on 16 vCPUs (AMD EPYC).", "rev-vdW-DF2 search for a saddle and its ends in our DFT code, with the learned potential PET-MAD choosing the steps (104 atoms): 2,010 s on 16 vCPUs (AMD EPYC).", "rev-vdW-DF2 relaxation of a slab in our DFT code (88 atoms): 45 s on 16 vCPUs (AMD EPYC).", "rev-vdW-DF2 single point on a slab in our DFT code, with a search for lower electronic states, 3 runs (88 to 104 atoms): 29 to 317 s each on 16 vCPUs (AMD EPYC).", "r²SCAN+rVV10 single point on a slab in our DFT code, with a search for lower electronic states, 2 runs (88 to 104 atoms): 112 to 216 s each on 16 vCPUs (AMD EPYC).", "optB88-vdW single point on a slab in our DFT code, with a search for lower electronic states, 2 runs (88 to 104 atoms): 32 to 62 s each on 16 vCPUs (AMD EPYC).", "RPBE single point on a slab in our DFT code, with a search for lower electronic states, 2 runs (88 to 104 atoms): 34 to 61 s each on 16 vCPUs (AMD EPYC).", "searches for saddles and their ends with a learned potential, and not DFT (104 atoms): 20 s on one shared H100.", "rev-vdW-DF2 force constants of an adsorbate by finite differences in our DFT code, 3 runs (104 atoms): 698 to 1,311 s each on 16 vCPUs (AMD EPYC)."]}